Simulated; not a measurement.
{"formula": "Cs2PdSe2", "space_group": "Immm", "property": "band gap", "method": {"name": "HSE06, without phonons or spin–orbit coupling, but for the values that name the coupling", "program": "dft", "known_error": "In our tests on nine compounds of Pd, Pt or Ir without moments, none an oxide, fluoride or chloride, HSE06 missed the measured gap by 0.3 eV on average, either way."}, "notes": ["HSE06's band edges were sought on its k-mesh, at points where the ground state's bands lie at or near their edges, and where its own levels pointed to a narrower gap. So a place that symmetry doesn't fix is usually taken from those bands, and is only rough.", "Coordinates of k are in the reciprocal axes of the conventional cell."], "caution": "The crystal's structure or ground state is in some doubt; see the notes after the results.", "structure": {"cell": {"a": 3.837, "b": 7.784, "c": 10.612}, "sites": [["Cs", "4i", 0, 0, 0.3064], ["Pd", "2b", 0, 0.5, 0.5], ["Se", "4g", 0, 0.2071, 0]], "relaxed_in": "r²SCAN+rVV10", "starting_structure": "a calculated one from the Open Quantum Materials Database"}, "values": {"band_gap_eV": 1.89, "gap_type": "indirect", "valence_top_at": "Γ", "conduction_bottom_at": "near k = (0.29, 0.53, 0)", "least_direct_gap_eV": 2.39, "least_direct_gap_at": "zone-boundary point k = (0.5, 0.5, 0.5)", "band_gap_with_spin_orbit_eV": 1.89}, "ground_state": {"method": "r²SCAN+rVV10", "program": "dft", "energy_above_hull_meV_per_atom": 0, "band_gap_eV": 1.08, "magnetic_order": "none"}, "notes_on_the_results": {"notes": ["Spin–orbit coupling doesn't change the gap in r²SCAN on this structure, and so is taken not to change HSE06's.", "The remaining notes are on the crystal's structure and ground state.", "Learned potentials relaxed some other structures of this formula and put them higher, and DFT didn't calculate them, so one may still be lower."]}, "run_times": {"this_property": ["HSE06 single point with band energies (5 atoms, 128 k-points, bands at 2 k-points): 21 s on 16 vCPUs (Intel Xeon).", "r²SCAN single point, 2 runs (5 atoms): 7 s (72 k-points) and 13 s (288 k-points) on 4 vCPUs (Intel Xeon).", "r²SCAN single point with band energies, 3 runs (5 atoms, 72 k-points): from 9 s (bands at 20 k-points) to 15 s (bands at 78 k-points) on 4 vCPUs (Intel Xeon), summing to 33 s.", "r²SCAN+SOC single point with band energies (5 atoms, 72 k-points, with a search for the band edges over many further k-points): 11 s on 16 vCPUs (Intel Xeon).", "Together these used 12 vCPU-minutes.", "Of these, the runs added for a study of the band edges with spin–orbit coupling (methods run: r²SCAN, r²SCAN+SOC) used 6.5 vCPU-minutes.", "A calculation may also rest on runs that weren't added for it."]}}